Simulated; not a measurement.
{"formula": "Ni1.5Mg0.5GeO4", "space_group": "Fd-3m", "property": "random alloy", "of": {"alloy": "(Ni1-xMgx)2GeO4", "x": 0.25}, "method": {"name": "r²SCAN+U (U = 2.4 eV on Ni) on a special quasirandom cell of 56 atoms, at 0 K and without the entropy of mixing; the gap is HSE06's without spin–orbit coupling, from that cell's highest filled level to its lowest empty one", "program": "The DFT code, and icet 4.0 for the arrangement", "known_error": "In our tests on 44 magnetic insulators of 3d metals, HSE06 missed the measured gap, mostly an edge of absorption, by 0.7 eV on average, and was usually too wide."}, "notes": ["The gap is that of one small arrangement, whose outermost levels may lie on a few atoms, so it can differ in a larger cell.", "r²SCAN+U can choose the wrong magnetic order for an end member, or give one to a crystal that really has none.", "The cell holds only 4 Mg atoms, so it is a rough stand-in for a random alloy.", "The distances are means over each shared site's 6 nearest atoms.", "The formation energy is relative to hcp Mg, Ni's fitted energy, diamond Ge and O₂'s fitted energy."], "values": {"band_gap_eV": 4.07, "mixing_energy_meV_per_atom": -4.9, "interaction_parameter_eV_per_shared_site": -0.092, "formation_energy_eV_per_atom": -1.859, "net_spin_moment_μB_per_atom": 0.0, "mean_sizes_of_spin_moments_in_atomic_spheres_μB": {"Ni": 1.7, "O": 0.05}, "density_g_per_cm3": 5.62, "volume_Å3_per_atom": 9.99, "volume_above_vegards_law_percent": -0.1, "mean_nearest_neighbour_distances_Å": {"Ni–O": 2.06, "Mg–O": 2.06}}, "structure": {"origin_choice": 2, "cell": {"a": 8.24}, "sites": [[{"Ni": 0.75, "Mg": 0.25}, "16c", 0, 0, 0], ["Ge", "8b", 0.375, 0.375, 0.375], ["O", "32e", 0.2503, 0.2503, 0.2503]], "relaxed_in": "r²SCAN+U", "starting_structure": "one between the relaxed Ni2GeO4 and Mg2GeO4, both begun in the structure of Ni2GeO4, which is a calculated one from the Materials Project"}, "ground_state": {"method": "r²SCAN+U", "program": "dft", "energy_above_hull_meV_per_atom": 0}, "notes_on_the_results": {"notes": ["Among measured and predicted phases the hull is of Ni2GeO4 (Fd-3m) and MgNiGeO4 (Imma), and lies 4 meV per atom below the end members in this structure, from which the mixing energy is taken. The alloy lies below that hull.", "The cell's spins were started in the antiferromagnetic order that was found for Ni2GeO4. No other start was tried, so a lower state may exist, and a real alloy's spins may be disordered. The mixing energy is taken from each end member's own lowest state, which for Mg2GeO4 has no moments.", "The structure is the supercell's average, in Ni2GeO4's symmetry, and the atoms lie up to 0.02 Å from its sites. A learned potential took the relaxation's first steps, and DFT finished it."]}, "run_times": {"this_property": ["r²SCAN+U single point, 10 runs: from 4 s (14 atoms, 4×4×4 k-mesh, spin-polarised) to 78 s (28 atoms, 216 k-points, spin-polarised) on 4 vCPUs, summing to 3.8 min.", "r²SCAN+U relaxation (14 atoms, 4×4×4 k-mesh, spin-polarised, 5 steps): 8 s on 4 vCPUs (Intel Xeon 6975P-C).", "r²SCAN+U single point with band energies (28 atoms, 216 k-points, bands at 64 k-points, spin-polarised): 4 s on one H100 GPU.", "r²SCAN+U single point with band energies (28 atoms, 216 k-points, bands at 6 k-points, spin-polarised): 54 s on 4 vCPUs (AMD EPYC 9R45).", "The learned potential PET-MAD, first guess at the structure, which DFT may not use (14 atoms): 11 s on 4 vCPUs (AMD EPYC).", "r²SCAN single point, 3 runs (14 atoms): from 8 s (4×4×4 k-mesh, spin-polarised) to 11 s (7×7×7 k-mesh) on 4 vCPUs (Intel Xeon), summing to 28 s.", "r²SCAN relaxation, 2 runs (14 atoms, 4×4×4 k-mesh): 8 s (4 steps) and 9 s (6 steps) on 4 vCPUs (Intel Xeon).", "r²SCAN single point with band energies, 2 runs (14 atoms, 7×7×7 k-mesh): 7 s (bands at 2 k-points) and 11 s (bands at 32 k-points) on 4 vCPUs (Intel Xeon).", "The learned potential PET-OMat, relaxations of the shaken end members, with the choice of their supercell (56 atoms): 30 s on 4 vCPUs (AMD EPYC).", "icet and the learned potential PET-OMat, search for a special quasirandom structure, and its relaxation to start DFT from (56 atoms): 32 s on 4 vCPUs (AMD EPYC).", "r²SCAN+U relaxation (56 atoms, 3×3×3 k-mesh, spin-polarised, 4 steps): 91 s on 16 vCPUs (Intel Xeon).", "r²SCAN+U single point (56 atoms, 96 k-points, spin-polarised): 4.7 min on 16 vCPUs (Intel Xeon).", "r²SCAN+U single point with band energies, 2 runs (56 atoms, 96 k-points, spin-polarised): 4.5 min (bands at 7 k-points) and 6.4 min (bands at 96 k-points) on 16 vCPUs (Intel Xeon).", "HSE06 single point with band energies (56 atoms, 12 k-points, bands at 1 k-point, spin-polarised): 2.3 min on 32 vCPUs (Intel Xeon).", "Together these used 6.3 vCPU-hours and 4 s of an H100.", "Its runs, timed or not, include those on its pure end members."]}}